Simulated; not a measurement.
{"formula": "NdPaSe4", "space_group": "C2/m", "property": "band gap", "method": {"name": "HSE06, without phonons or spin–orbit coupling, but for the values that name the coupling", "program": "our DFT code", "known_error": "In our three tests on gaps that end in an empty f level, HSE06 without spin–orbit coupling lay 0 to 1.1 eV above the measured optical gap."}, "notes": ["Real 4f levels can lie within the gap, and absorb light below it.", "Coordinates of k are in the reciprocal axes of the conventional cell.", "The remaining notes are on the crystal's structure and ground state.", "Few compounds of Pa have been made, so a missing competing phase is likelier than usual.", "Nd is calculated as trivalent, with its 4f electrons held in the core, so their moment and levels are left out. Its PAW file is pslibrary's, regenerated with an added f projector that was set by agreement with VASP.", "The ground state's values with spin–orbit coupling are our DFT code's without it, plus the changes that VASP finds in r²SCAN, since our DFT code can't add it with our PAW files that hold 4f electrons in the core."], "caution": "The crystal's structure or ground state is in some doubt; see the notes after the results.", "values": {"band_gap_eV": 1.81, "gap_type": "indirect", "valence_top_at": "zone-boundary point k = (1, 0, −0.5)", "conduction_bottom_at": "zone-boundary point k = (0.5, 0.5, 0)", "least_direct_gap_eV": 1.93, "least_direct_gap_at": "zone-boundary point k = (1, 0, −0.5)", "band_gap_with_spin_orbit_eV": 1.58, "least_direct_gap_with_spin_orbit_eV": 1.74}, "structure": {"cell": {"a": 14.299, "b": 4.227, "c": 7.278, "beta": 121.09}, "sites": [["Nd", "2a", 0, 0, 0], ["Pa", "2d", 0, 0.5, 0.5], ["Se", "4i", 0.1236, 0, 0.7731], ["Se", "4i", 0.3768, 0, 0.6874]], "relaxed_in": "r²SCAN+rVV10", "starting_structure": "a calculated one from the Alexandria database"}, "ground_state": {"method": "r²SCAN+rVV10", "program": "our DFT code", "energy_above_hull_meV_per_atom": 62, "band_gap_eV": 1.16, "band_gap_with_spin_orbit_eV": 0.93, "magnetic_order_without_4f_moments": "none"}, "notes_on_the_results": {"notes": ["The gap with spin–orbit coupling is HSE06's, less the 0.23 eV that the coupling takes from the gap in VASP's r²SCAN on this structure. That is only an estimate, and may be too wide, since VASP's band edges weren't searched for. The least direct gap with it is estimated in the same way. The coupling can't be added in our DFT code, since our PAW files with 4f electrons in the core are only scalar-relativistic.", "The remaining notes are on the crystal's structure and ground state.", "The ground state's band edges weren't searched for again with spin–orbit coupling, so its gap with that may be too wide."]}, "run_times": {"this_property": ["Our DFT code, HSE06 single point with band energies (6 atoms, 108 k-points, bands at 6 k-points): 6.2 min on 16 vCPUs (Intel Xeon)."]}}